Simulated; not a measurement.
{"formula": "Co3InN", "space_group": "Pm-3m", "property": "relaxed structure and formation energy", "method": {"name": "r²SCAN", "program": "dft", "known_error": "On magnetic metals in our tests, it missed measured formation enthalpies by 0.08 eV per atom and volumes by 2% on average."}, "notes": ["A learned potential took the relaxation's first steps, and DFT finished it. No distortion of lower symmetry was looked for, except any that an order of spins or orbitals brings, so the crystal may be unstable against one.", "The hull is built from a list of measured and predicted phases of these elements, in the same method. Most of those were relaxed by a learned potential and then loosely by DFT, which in a few left the potential's cell as it was.", "In our tests the cohesive energies of 22 transition metals missed by 0.4 eV per atom on average, and a compound carries its elements' errors in proportion.", "The states at the Fermi level are averaged over about 0.1 eV.", "Our list of phases has no other structure of this formula, so none was compared.", "r²SCAN can give a metal moments that are too large, or that the real one lacks, and can choose the wrong order.", "r²SCAN puts the magnetic metals Cr, Fe and Co too low in energy beside many of their compounds, so this crystal's energy above the hull may be too high."], "values": {"formation_energy_eV_per_atom": 0.001, "energy_above_hull_meV_per_atom": 41, "cohesive_energy_eV_per_atom": 4.27, "band_gap_eV": 0.0, "states_at_fermi_level_per_eV_per_atom": 0.31, "unenhanced_sommerfeld_coefficient_mJ_per_K2_per_mol_of_atoms": 0.74, "density_g_per_cm3": 9.1, "volume_Å3_per_atom": 11.16, "magnetic_order": "ferromagnetic", "kind_of_order_is_decided_in_this_method": true, "net_moment_μB_per_formula_unit": 3.29, "dimensions_of_bonding": 3, "is_polar": false, "nearest_neighbours_Å": {"Co–N": 1.91, "Co–In": 2.7}, "neighbours": {"Co": "2 N at 1.91 Å (180° apart), 8 Co at 2.70 Å and 4 In at 2.70 Å", "In": "12 Co at 2.70 Å [cuboctahedron]", "N": "6 Co at 1.91 Å [NCo₆ octahedron]"}, "shortest_distances_of_other_pairs_Å": {"In–In": 3.82}, "lowest_mixture_of_other_formulas": [{"formula": "Co", "share_of_atoms": 0.6}, {"formula": "InN", "space_group": "P6_3mc", "share_of_atoms": 0.4, "formation_energy_eV_per_atom": -0.1, "structure_is_from": "the Materials Project"}], "energy_above_that_mixture_meV_per_atom": 41}, "structure": {"cell": {"a": 3.821}, "sites": [["Co", "3c", 0, 0.5, 0.5], ["In", "1a", 0, 0, 0], ["N", "1b", 0.5, 0.5, 0.5]], "relaxed_in": "r²SCAN", "before_relaxation": {"source": "a calculated one from the Materials Project", "space_group": "Pm-3m", "cell": {"a": 3.827}, "sites": [["Co", "3c", 0, 0.5, 0.5], ["In", "1a", 0, 0, 0], ["N", "1b", 0.5, 0.5, 0.5]]}}, "notes_on_the_results": {"notes": ["The formation energy is relative to ferromagnetic fcc Co (lower in r²SCAN than its usual form), tetragonal In and N₂ molecules.", "The relaxed crystal is itself among the listed phases, one from the Materials Project, and the Materials Project or the COD lists a sample in its space group."]}, "run_times": {"relaxation_and_ground_state": ["r²SCAN single point, 11 runs: from 2 s (5 atoms, 864 k-points, light settings) to 86 s (5 atoms, 864 k-points, spin-polarised, light settings) on 4 vCPUs (AMD EPYC), summing to 4.2 min.", "r²SCAN single point (20 atoms, 256 k-points, spin-polarised, light settings): 2.0 min on 16 vCPUs (AMD EPYC).", "r²SCAN relaxation (5 atoms, 686 k-points, spin-polarised, 4 steps): 20 s on 4 vCPUs (AMD EPYC).", "r²SCAN relaxation, 2 runs (10 atoms, spin-polarised): 1.9 min (384 k-points, 7 steps) and 3.3 min (320 k-points, 10 steps) on 16 vCPUs.", "r²SCAN single point with band energies (5 atoms, 1,458 k-points, bands at 140 k-points, spin-polarised): 14 s on 4 vCPUs (AMD EPYC).", "Together these used 2.2 vCPU-hours."]}}